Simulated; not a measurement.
{"formula": "Ba3ErRu2O9", "space_group": "P6_3/mmc", "property": "magnetic ordering temperature, exchange couplings and magnons", "method": {"name": "r²SCAN fit to collinear orders' energies, with a classical Monte Carlo", "program": "Our DFT code and UppASD 6.0.2", "known_error": "On insulators in our tests, it came within a quarter of the measured ordering temperature for 8 of 17, and was mostly too high."}, "notes": ["The couplings are from the energies of collinear orders, with the relaxed crystal held. 9 runs were made, in cells of up to 60 atoms. The k-meshes have 30 to 50 points.", "The Curie–Weiss temperature is much rougher than an ordering temperature, and can have the wrong sign where couplings compete.", "With the same couplings, quantum spins S would have mean-field and Curie–Weiss temperatures (S + 1)/S times as large as these classical ones.", "The remaining notes are on the crystal's structure and ground state.", "Er is calculated as trivalent, with its 4f electrons held in the core, so their moment and levels are left out. Its PAW file is pslibrary's, regenerated with an added f projector that was set by agreement with VASP.", "r²SCAN can choose the wrong magnetic order, or give one to a crystal that really has none."], "caution": "Some of these results are doubtful; see the notes after them.", "structure": {"cell": {"a": 5.895, "c": 14.387}, "sites": [["Ba", "2b", 0, 0, 0.25], ["Ba", "4f", "1/3", "2/3", 0.0967], ["Er", "2a", 0, 0, 0], ["Ru", "4f", "1/3", "2/3", 0.6612], ["O", "6h", 0.5111, 0.0222, 0.25], ["O", "12k", 0.175, 0.35, 0.5877]], "relaxed_in": "r²SCAN", "starting_structure": "a measured one from the Crystallography Open Database"}, "values": {"neel_temperature_without_4f_moments_K": null}, "ground_state": {"method": "r²SCAN", "program": "our DFT code", "energy_above_hull_meV_per_atom": 0, "magnetic_order_without_4f_moments": "antiferromagnetic"}, "notes_on_the_results": {"notes": ["The fit is too poor for any of the figures below to be given as a value. Such a misfit comes from couplings of more than two spins, from orbitals that are filled differently in different orders, or from longer couplings than could be fitted.", "They are fitted to E = −Σ J e·e over pairs of unit vectors, so a positive J favours parallel spins. There are 4 couplings, out to 6.4 Å, which take in those of longer bonds. Of the couplings, 3 are too small to tell from none, and taken as none. The fit misses the energies by 14 meV per spin, where those energies span 130 meV per spin. The spins are Ru 2.5 μB, by the orders' net moments. The 4f spins of Er are left out, since those electrons are held in the core. So these results are for the other spins alone. In the real crystal the 4f spins couple to those, which can change the order, its temperature and its magnons, most where the other spins' own couplings are weak.", "The chief couplings in meV, each with the first atom's number of such neighbours: Ru–Ru +98.6 (1 at 2.55 Å).", "All of one atom's couplings add up to: Ru +98.6 meV.", "In the model this order is stable against every small turn, so no spiral, canting or other order lies lower.", "In a classical Monte Carlo (UppASD) it is disordered even at a twenty-fifth of the 381 K of mean field, so no ordering temperature or magnons are given. Its couplings of over a twentieth of the strongest join the spins only into small groups. The Curie–Weiss temperature is +381 K for these classical spins.", "The remaining notes are on the crystal's structure and ground state.", "Without a U, the gap in r²SCAN of a compound with moments on an open d shell can be several times too narrow.", "The ground state leaves out spin–orbit coupling, which is strong on Ru, and can change or remove the moments, and with them the order and any gap."]}, "run_times": {"this_property": ["Our DFT code, r²SCAN single point, 3 runs (30 atoms, 50 k-points, spin-polarised): 51 to 78 s each on 4 vCPUs (AMD EPYC), summing to 3.4 min.", "Our DFT code, r²SCAN single point, 6 runs (spin-polarised): from 15 s (30 atoms, 50 k-points) to 50 s (60 atoms, 30 k-points) on 16 vCPUs (AMD EPYC), summing to 4.1 min.", "UppASD, classical Heisenberg Monte Carlo temperature scan with the model's ground state and spin waves (4 spins and 2 couplings per cell, supercells of some thousands of spins): 5 s on 16 vCPUs (Intel Xeon).", "Together these used 81 vCPU-minutes."]}}